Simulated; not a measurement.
{"material": "amorphous Zn₆₂In₃₈ oxide", "nominal_atomic_percent": {"In": 17.35, "O": 54.34, "Zn": 28.31}, "how_its_cells_were_made": "The learned potential PET-MAD-S 1.6 cooled 6 melts of about 102 atoms (starting temperature 2900 to 3400 K) at 63 to 590 K/ps, with its pressure corrected to DFT's, to 45% of their starting temperature, and then to 300 K in a few ps. VASP, in r²SCAN+rVV10 without spin, then relaxed each glass's atoms and volume at 0 K. Springs kept the hot anions from pairing. So fast a quench leaves more disorder than a real glass has, and the composition may really crystallise or unmix.", "cell": "Number 2 of 6. One cell's values scatter about the glass's.", "atoms_in_the_cell": {"In": 18, "O": 56, "Zn": 29}, "structure": {"method": "A learned potential's quench, last relaxed in r²SCAN+rVV10 by our DFT code.", "cubic_cell_side_angstrom": 10.947, "positions_angstrom": {"In": [[5.61, 3.82, 10.66], [1.76, 10.48, 3.42], [6.43, 7.87, 6.53], [4.57, 2.74, 5.78], [10.31, 3.54, 9.52], [3.78, 5.27, 7.64], [2.97, 5.16, 4.48], [4.79, 9.39, 8.82], [10.8, 5.32, 3.42], [7.74, 0.81, 8.22], [9.6, 8.78, 8.5], [5.27, 9.43, 3.29], [8.52, 10.05, 3.31], [1.73, 8.0, 9.15], [8.46, 4.5, 1.14], [9.88, 2.21, 3.52], [7.48, 9.28, 0.37], [4.22, 0.77, 1.11]], "O": [[6.12, 3.0, 4.34], [0.76, 1.33, 2.91], [0.26, 7.79, 7.58], [3.16, 8.99, 10.31], [9.44, 6.33, 2.18], [1.57, 1.3, 8.63], [10.22, 1.73, 10.72], [6.44, 9.88, 7.52], [8.15, 4.53, 6.1], [4.04, 7.84, 2.3], [2.9, 9.34, 7.73], [9.6, 10.74, 7.78], [10.65, 6.47, 5.24], [8.3, 1.19, 2.65], [7.3, 6.83, 4.88], [6.62, 5.09, 9.23], [6.79, 5.59, 1.65], [1.06, 9.07, 2.16], [4.13, 3.36, 9.14], [4.9, 8.77, 5.31], [5.4, 4.59, 6.56], [5.94, 8.26, 10.3], [4.01, 0.85, 6.52], [6.69, 10.64, 4.46], [7.44, 2.95, 0.26], [4.25, 5.59, 0.1], [1.22, 3.74, 10.7], [0.05, 3.64, 4.7], [4.6, 2.78, 1.18], [4.87, 5.3, 3.67], [6.29, 2.02, 7.36], [2.27, 1.11, 0.42], [8.98, 1.69, 5.37], [1.79, 5.81, 2.91], [2.23, 5.98, 8.78], [8.82, 2.68, 8.24], [9.23, 10.04, 1.33], [4.91, 7.26, 7.9], [4.4, 0.35, 9.72], [3.29, 3.08, 4.0], [7.77, 0.03, 10.11], [5.61, 10.23, 1.26], [1.17, 7.01, 0.17], [9.44, 5.25, 10.33], [1.79, 9.41, 5.21], [7.17, 8.61, 2.51], [8.24, 7.35, 7.58], [1.0, 1.17, 5.89], [2.59, 6.42, 6.07], [10.16, 3.66, 2.05], [0.39, 9.7, 9.79], [8.9, 7.91, 10.29], [2.8, 3.73, 6.5], [3.74, 10.94, 3.08], [0.11, 4.14, 7.6], [9.89, 9.69, 4.79]], "Zn": [[0.19, 8.33, 5.44], [8.9, 6.3, 6.0], [7.07, 3.87, 7.64], [2.37, 10.77, 9.87], [10.19, 0.26, 5.94], [4.91, 3.44, 2.88], [7.66, 6.83, 2.93], [8.42, 1.24, 0.59], [10.23, 6.81, 0.4], [7.25, 1.54, 4.38], [10.94, 9.58, 0.72], [5.46, 10.65, 5.98], [2.08, 7.47, 1.93], [2.26, 5.38, 10.69], [1.6, 2.39, 4.44], [0.71, 2.24, 1.08], [6.48, 4.97, 4.94], [4.93, 6.13, 1.91], [3.18, 8.25, 6.05], [2.56, 2.56, 9.96], [10.73, 0.6, 9.23], [8.13, 6.31, 9.3], [4.49, 8.67, 0.66], [2.25, 10.87, 6.7], [5.35, 6.54, 9.69], [4.67, 1.62, 8.36], [9.62, 3.31, 6.41], [0.82, 5.89, 7.02], [1.38, 2.67, 7.21]]}}, "density": {"method": "The volume that VASP's r²SCAN+rVV10 gave after the learned potential's quench.", "known_error": "It was 4% from the measured density (root mean square) in 45 oxide glasses and dense films.", "g_per_cm3": 6.15}, "thermal_conductivity": {"method": "Calculated by the harmonic theory of Allen and Feldman, in r²SCAN+rVV10 without spin, by our plane-wave PAW DFT code. That relaxed the cell's atoms again at its volume, to 0.003 eV/Å, and found its force constants by perturbation theory, at 500 eV and Γ. They were interpolated to 4×4×4 wavevectors, with the long-ranged forces of the Born charges. A mode's diffusivity sums its couplings to the others by the heat flux, and we gave that sum's delta function a Gaussian's standard deviation of 0.9 meV, which is four spacings of the lower half of the modes. The modes have Bose–Einstein statistics, and the structure is frozen at every temperature. Anharmonicity, the long free paths of sound waves, any electrons' heat and a film's interfaces are left out.", "known_error": "It usually reads low, and it failed its check on films. For about 55 bulk oxide glasses at room temperature, it gave a median 0.8 of the measured value, and 0.65 to 1.1 for eight in ten. About a quarter of those were measured as diffusivities, which we multiplied by our own heat capacities. For 19 oxide and nitride films the median was 0.8 too, but that range was 0.5 to 1.6, and it predicted the changes between one laboratory's films no better than assuming none. In–Zn and In–Ga–Zn oxides read 0.45 to 0.75, and no oxide of Hf or Zr could be checked. Other temperatures are nearly unchecked, and the cold values can be much lower still, as Si₃N₄'s was at 100 K.", "at_300_k_w_per_m_k": 0.77, "along_x_y_and_z_at_300_k_w_per_m_k": [0.778, 0.799, 0.733], "by_temperature_w_per_m_k": {"100 K": 0.463, "150 K": 0.591, "200 K": 0.676, "250 K": 0.732, "300 K": 0.77, "400 K": 0.814, "500 K": 0.838, "600 K": 0.851}}, "dielectric_response": {"method": "Perturbation theory in r²SCAN+rVV10 by our DFT code, on a shifted 2×2×2 mesh, with the ions' part from the harmonic modes at Γ. One soft mode can dominate that part in a cell.", "known_error": "These weren't themselves checked against measurements. In 356 oxide cells both constants were a median 2% above those of a method in VASP, whose static constant erred by about 25% against measured oxides. That one was 1.6 to 1.8 times too high for five of nine films with much La or Zr, and only 0.4 to 0.6 of the four highest measured constants, those of Nb₂O₅, SrTa₂O₆, LaLuO₃ and a bismuth borate.", "electronic_dielectric_constant": 4.49, "static_dielectric_constant": 13.1, "mean_born_charges_e": {"In": 3.15, "O": -2.11, "Zn": 2.12}}, "notes_on_the_results": {"remarks": ["1 of the 6 melts showed Bragg peaks at first, and ended amorphous only when cooled again, faster."]}, "run_times": ["r²SCAN+rVV10 relaxation, perturbation theory with a field and Allen–Feldman sums in our DFT code (103 atoms): 468 s on 16 vCPUs (AMD EPYC)."]}